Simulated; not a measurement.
{"formula": "TiPd4", "space_group": "I4/m", "property": "optical response and colour of a metal", "method": {"name": "r²SCAN", "program": "dft", "known_error": "In our tests on 21 metals, its reflectance near 633 nm missed the measured one by 4 percentage points in the median, but by 19 to 28 in copper, TiN and AuAl₂, and in an earlier test by 38 in VN."}, "notes": ["The spectrum is that of independent particles, without local fields or spin–orbit coupling. The free electrons' damping isn't calculated, but taken as 0.1 eV. The transitions between bands are smeared by 0.1 eV, and their lifetimes, which would smooth peaks and dips, are left out.", "A reflectance is a flat surface's at normal incidence, and the colour is that of its mirror reflection in daylight. They and ε are means over polarisations. The film is free-standing and has that mean ε, and the sunlight is AM1.5G. The sphere is far smaller than the wavelength, and a value for a range is a mean over photon energy.", "The lowest plasmon is taken as the first energy at which ε₁ rises through zero with an ε₂ under 2, or under 5 if that zero is sharp. The strongest peak of energy loss can lie far higher. Over 8 eV ε₁ often grazes zero, so the plasmon can be many eV wide, and another zero could have counted. Its energy hasn't been tested against measurement."], "values": {"unscreened_plasma_energy_of_free_electrons_eV": 2.78, "polarisation_of_plasmon_and_onset": "none, as they are those of the mean ε", "lowest_plasmon_eV": 8.71, "interband_onset_eV": null, "reflectance_percent": {"450 nm": 72, "550 nm": 68, "633 nm": 59, "650 nm": 59}, "permittivity_at_633_nm": {"ε1": 12, "ε2": 36}, "interband_ε2": {"0.5 eV": 66, "0.75 eV": 52, "1 eV": 44, "1.25 eV": 37, "1.5 eV": 39, "2 eV": 38, "3 eV": 17, "5 eV": 5.7}, "colour_CIELAB": {"L*": 86, "a*": -5, "b*": -4, "C*": 7}, "sunlight_absorbed_by_an_opaque_piece_percent": 36, "daylight_through_a_10_nm_film_percent": 8, "width_of_hyperbolic_range_eV": 0.0, "absorption_of_a_small_sphere_in_water_um2_per_um3": {"400 to 700 nm": 7.8, "700 to 1350 nm": 3.2}, "mean_interband_ε2_from_800_to_2500_nm": 45}, "structure": {"cell": {"a": 6.222, "c": 3.85}, "sites": [["Ti", "2a", 0, 0, 0], ["Pd", "8h", 0.2032, 0.401, 0]], "relaxed_in": "r²SCAN", "starting_structure": "a calculated one from the Alexandria database"}, "ground_state": {"method": "r²SCAN", "program": "dft", "energy_above_hull_meV_per_atom": 76, "magnetic_order": "none"}, "notes_on_the_results": {"notes": ["The mean ε₁ first rises through zero at 0.56 eV, but with an ε₂ of 64 that is too damped to count as a plasmon. The lowest zero that is sharp, or has little loss, is the plasmon at 8.71 eV.", "Up to 8 eV, the mean ε₂ of the transitions between bands has a local peak of 52 at 2.2 eV. It is already over 1 at 0.3 eV, the lowest energy that is looked at, so no onset is given. A clear window, in which it stays under 1 just above the plasmon, is looked for only where the plasmon lies under 5 eV.", "The absorption of a small sphere of it in water has no strong, clear peak between 0.5 and 5 eV, but rises to 90 μm² per μm³ by 5 eV. The sphere's plasmon needs ε₁ near −3.5 and a small ε₂.", "From 1.72 eV to 1.87 eV, ε₁ is negative for one polarisation and positive for another. But to count as hyperbolic it has to be larger in size than ε₂ in both, and no such range is 0.05 eV wide. Within that stretch it comes nearest at 1.80 eV, where ε is 12 + 34i across c and −1.7 + 40i along c."]}, "run_times": {"this_property": ["r²SCAN single point with independent-particle optics (5 atoms, 768 k-points, 384-point k-mesh for the optics, 92 bands, k·p interpolation between the k-points): 69 s on 4 vCPUs (AMD EPYC)."]}}